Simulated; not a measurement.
{"formula": "Au5Zn8", "space_group": "I-43m", "property": "relaxed structure and formation energy", "method": {"name": "r²SCAN", "program": "our DFT code", "known_error": "On alloys and other crystals with few anions or none in our tests, it missed measured formation enthalpies by 0.05 eV per atom and volumes by 1.5% on average. Its competing phases and elements may have used one too. Put on one zero, their energies agreed within 0.13 meV per atom in nine of ten, but about one magnetic run in fifty ended in another state."}, "notes": ["The values with spin–orbit coupling rest on a further run, with no atom moved. All the others leave it out. In our tests on six compounds, our DFT code and VASP differed by 0.01 eV per atom on average in the coupling's effect on the formation energy.", "The hull is built from a list of measured and predicted phases of these elements, in the same method. Most of those were relaxed by a learned potential and then loosely by DFT, which in a few left the potential's cell as it was.", "In our tests the cohesive energies of 22 transition metals missed by 0.4 eV per atom on average, and a compound carries its elements' errors in proportion.", "The states at the Fermi level are averaged over about 0.1 eV.", "A label such as Au1 counts that element's sites, in the structure's order.", "The formation energy is relative to fcc Au and hcp Zn.", "Our list of phases has no other structure of this formula, so none was compared."], "values": {"formation_energy_eV_per_atom": -0.181, "energy_above_hull_meV_per_atom": 26, "cohesive_energy_eV_per_atom": 2.4, "band_gap_eV": 0.0, "states_at_fermi_level_per_eV_per_atom": 0.12, "unenhanced_sommerfeld_coefficient_mJ_per_K2_per_mol_of_atoms": 0.29, "density_g_per_cm3": 12.44, "volume_Å3_per_atom": 15.49, "magnetic_order": "none", "formation_energy_with_spin_orbit_eV_per_atom": -0.195, "band_gap_with_spin_orbit_eV": 0.0, "states_at_fermi_level_with_spin_orbit_per_eV_per_atom": 0.13, "dimensions_of_bonding": 3, "is_polar": false, "nearest_neighbours_Å": {"Au–Zn": 2.61}, "neighbours": {"Au1": "10 Zn at 2.61 to 3.29 Å and 3 Au at 2.91 Å", "Au2": "10 Zn at 2.67 to 2.97 Å and 3 Au (1 at 2.76 and 2 at 2.91 Å)", "Zn1": "7 Au (3 at 2.68, 3 at 2.96 and 1 at 3.29 Å) and 6 Zn (3 at 2.80 and 3 at 2.86 Å)", "Zn2": "6 Au at 2.61 to 2.97 Å and 5 Zn (4 at 2.74 and 1 at 2.86 Å)"}, "lowest_mixture_of_other_formulas": [{"formula": "Au2Zn3", "space_group": "Cmcm", "share_of_atoms": 0.897, "formation_energy_eV_per_atom": -0.211, "structure_is_from": "Alexandria"}, {"formula": "AuZn3", "space_group": "Pm-3n", "share_of_atoms": 0.103, "formation_energy_eV_per_atom": -0.18, "structure_is_from": "the Materials Project"}], "energy_above_that_mixture_meV_per_atom": 26}, "measured": ["Measured at an unlisted temperature: a = 9.270 Å (Wyckoff, The Structure of Crystals, second edition, 1931; COD 5910022). Cells that old were often given in kX units, and so may be 0.2% too short. The relaxed volume is 1.1% larger. In the measured cell, the relaxed fractional coordinates put every atom within 0.28 Å of its measured place. One Zn atom's 6 nearest Au in the measured crystal lie at a mean of 2.71 Å, and in the relaxed one the same atoms lie at a mean of 2.82 Å. Either the calculation or the measurement may be at fault, since published coordinates are often much less sure than the cell.", "Measured: volume 15.32 Å³/atom (diffraction)."], "structure": {"cell": {"a": 9.304}, "sites": [["Au", "8c", 0.1894, 0.1894, 0.1894], ["Au", "12e", 0.3517, 0, 0], ["Zn", "8c", 0.3936, 0.3936, 0.3936], ["Zn", "24g", 0.1836, 0.1836, 0.4735]], "relaxed_in": "r²SCAN", "before_relaxation": {"source": "a measured one from the Crystallography Open Database", "space_group": "I-43m", "cell": {"a": 9.27}, "sites": [["Au", "8c", 0.172, 0.172, 0.172], ["Au", "12e", 0.3558, 0, 0], ["Zn", "8c", 0.3911, 0.3911, 0.3911], ["Zn", "24g", 0.1872, 0.1872, 0.4634]]}}, "notes_on_the_results": {"notes": ["DFT reaches this structure both by itself and after a learned potential has taken the relaxation's first steps. No distortion of lower symmetry was looked for, except any that an order of spins or orbitals brings, so the crystal may be unstable against one.", "The relaxed crystal is itself among the listed phases, and the Materials Project or the COD lists a sample in its space group.", "No lower state came from starting with parallel spins."]}, "run_times": {"relaxation_and_ground_state": ["The learned potential PET-MAD, first guess at the structure, which DFT may not use (26 atoms): 13 s on 4 vCPUs (AMD EPYC).", "Our DFT code, r²SCAN single point, 4 runs (26 atoms): from 31 s (3×3×3 k-mesh, spin-polarised) to 55 s (6×6×6 k-mesh) on 4 vCPUs (AMD EPYC), summing to 2.5 min.", "Our DFT code, r²SCAN single point, 2 runs (26 atoms, 5×5×5 k-mesh, spin-polarised, light settings): 18 s each on 16 vCPUs (AMD EPYC).", "Our DFT code, r²SCAN relaxation (26 atoms, 5×5×5 k-mesh, 5 steps): 32 s on 16 vCPUs (AMD EPYC).", "Our DFT code, r²SCAN relaxation (26 atoms, 32 k-points, 5 steps): 44 s on 4 vCPUs (AMD EPYC).", "Our DFT code, r²SCAN single point with band energies (26 atoms, 5×5×5 k-mesh, bands at 29 k-points): 20 s on 16 vCPUs (AMD EPYC).", "Our DFT code, r²SCAN single point with density of states (26 atoms, 4×4×4 k-mesh, 8×8×8 k-mesh for the density of states): 19 s on 16 vCPUs (AMD EPYC).", "Our DFT code, r²SCAN+SOC single point with density of states (26 atoms, 4×4×4 k-mesh, 8×8×8 k-mesh for the density of states): 69 s on 16 vCPUs (AMD EPYC).", "Together these used 61 vCPU-minutes."]}}